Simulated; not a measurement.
{"formula": "Zn2(SeO4)(TeO3)", "space_group": "P2_1", "property": "Bader charges", "method": {"name": "r²SCAN, with Bader's analysis of the density", "program": "our DFT code", "known_error": "In our tests on over 100 crystals, our DFT code's and VASP's mean charges of an element differed by 0.01 e in the median, and by about 0.3 e at most, in perchlorates, where our DFT code's match a calculation with all the electrons."}, "notes": ["Sites are numbered by element in the order of the structure's list, and are given only where an element's atoms differ by 0.05 e or more.", "A Bader charge is not an oxidation state: in a salt it's usually smaller, and in an alloy it also counts how the atoms share the space.", "Our own script averages the atoms' charges, and gives any maximum of the density on a bond between two like atoms of a non-metal or metalloid to those atoms.", "The values leave out spin–orbit coupling.", "The remaining notes are on the crystal's structure and ground state.", "The gap in r²SCAN is typically 20 to 30% too narrow, by our tests."], "structure": {"cell": {"a": 5.189, "b": 8.184, "c": 7.206, "beta": 101.9}, "sites": [["Zn", "2a", 0.0084, 0, 0.2441], ["Zn", "2a", 0.4587, 0.1928, 0.0202], ["Te", "2a", 0.0083, 0.9157, 0.8284], ["Se", "2a", 0.4568, 0.2977, 0.5766], ["O", "2a", 0.1806, 0.7109, 0.8498], ["O", "2a", 0.2142, 0.3762, 1.0005], ["O", "2a", 0.2378, 0.8493, 0.4312], ["O", "2a", 0.2478, 1.0015, 0.0438], ["O", "2a", 0.2902, 0.4601, 0.616], ["O", "2a", 0.31, 0.2241, 0.3665], ["O", "2a", 0.4605, 0.1536, 0.7381]], "relaxed_in": "r²SCAN", "starting_structure": "a calculated one from the Open Quantum Materials Database"}, "values": {"mean_charges_e": {"Zn": 1.42, "Te": 2.4, "Se": 2.97, "O": -1.17}, "charges_of_unlike_sites_e": {"O1": -1.23, "O2": -1.24, "O3": -1.12, "O4": -1.24, "O5": -1.12, "O6": -1.13, "O7": -1.14}, "mean_basin_volumes_Å3": {"Zn": 9.8, "Te": 19.3, "Se": 8.2, "O": 14.6}}, "ground_state": {"method": "r²SCAN", "program": "our DFT code", "energy_above_hull_meV_per_atom": 38, "magnetic_order": "none"}, "run_times": {"this_property": ["Our DFT code, r²SCAN single point with Bader charges (22 atoms, 126 k-points): 47 s on 16 vCPUs (Intel Xeon)."]}}